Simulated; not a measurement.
{"formula": "CaRhSn3", "space_group": "I4mm", "property": "Mössbauer parameters", "of": {"nucleus": "119Sn"}, "method": {"name": "r²SCAN", "program": "dft", "known_error": "In our tests its isomer shifts missed 27 measured ones by 0.12 mm/s on average, and its splittings were typically a quarter off, and too large for tin(II)."}, "notes": ["The parameters are for atoms at rest. Velocities are for the γ ray of 23.87 keV. The splitting has the sign of eQVzz, for the excited level's tabulated quadrupole moment Q of −132 mb (Stone, IAEA, INDC(NDS)-0833, 2021). A site's number counts its element's sites in the structure's order.", "The isomer shift is against CaSnO₃ or SnO₂, from the density at the nucleus by a straight line that is fitted to the measured shifts of 27 sites. How well it ranks similar crystals hasn't been tested.", "Spin–orbit coupling is left out, which can move the gradients at and beside Sn. In our tests it moved some heavy elements' by next to nothing, and Bi's in Bi₂Se₃ by over half."], "values": {"sites": {"Sn1": {"isomer_shift_mm_per_s": 2.14, "quadrupole_splitting_mm_per_s": 1.19, "Vzz_1e21_V_per_m2": -14.3, "asymmetry": 0, "Vzz_axis": "along c (towards a neighbouring Rh)"}, "Sn2": {"isomer_shift_mm_per_s": 2.12, "quadrupole_splitting_mm_per_s": -1.91, "Vzz_1e21_V_per_m2": 22.5, "asymmetry": 0.39, "Vzz_axis": "at right angles to c"}}, "mean_isomer_shift_mm_per_s": 2.12}, "structure": {"cell": {"a": 4.746, "c": 11.071}, "sites": [["Ca", "2a", 0, 0, 0], ["Rh", "2a", 0, 0, 0.3467], ["Sn", "2a", 0, 0, 0.574], ["Sn", "4b", 0, 0.5, 0.2495]], "relaxed_in": "r²SCAN", "starting_structure": "a calculated one from the Alexandria database"}, "ground_state": {"method": "r²SCAN", "program": "dft", "energy_above_hull_meV_per_atom": 76, "magnetic_order": "none"}, "notes_on_the_results": {"notes": ["By Löwdin's projections, Sn1's valence shell holds 1.47 s and 2.77 p electrons, of which the p orbital along the axis of Vzz holds 0.95 electrons, and the two across it 0.91 each on average; Sn2's valence shell holds 1.47 s and 2.64 p electrons, of which the p orbital along the axis of Vzz holds 0.72 electrons, and the two across it 0.96 each on average. These counts move charge from anions to cations, so they compare only between sites with like neighbours, and to about 0.03 electron. In our tests such counts followed large changes of a gradient, but not always those of about 10%. In a few test crystals an s electron was worth about +3.6 mm/s of shift, and a p electron −0.4."]}, "run_times": {"this_property": ["r²SCAN single point with electric field gradients, 2 runs (5 atoms): 18 s (1,600 k-points) and 32 s (3,200 k-points) on 4 vCPUs (AMD EPYC).", "r²SCAN single point (5 atoms, 864 k-points): 26 s on 4 vCPUs (AMD EPYC).", "Together these used 5.1 vCPU-minutes."]}}